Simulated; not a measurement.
{"title": "First ligand exchange, on hydroxylated α-Al₂O₃(0001), with 15.3 bridging OH per nm²: B(NMe₂)₃ binds at O–H and loses NMe₂ as HNMe₂", "sort": "first ligand exchange", "process": "Steps of this sort occur in a precursor's half-cycle of atomic layer deposition. These molecules and this surface are one of many combinations that were calculated for comparison, and need not be a working process.", "equation": "O–H* + B(NMe₂)₃ → O–B(NMe₂)₂* + HNMe₂", "notation": "A star marks what is bound to the surface. NMe₂ is dimethylamido.", "surface": "hydroxylated α-Al₂O₃(0001), with 15.3 bridging OH per nm²", "molecules": ["B(NMe₂)₃, tris(dimethylamino)borane", "HNMe₂, dimethylamine"], "series": [{"series": "on several surfaces: B(NMe₂)₃ binds at X–H and loses NMe₂ as HNMe₂", "what_changes": "the surface", "here": "hydroxylated α-Al₂O₃(0001), with 15.3 bridging OH per nm²"}, {"series": "on hydroxylated α-Al₂O₃(0001), with 15.3 bridging OH per nm²: M(NMe₂)₃ binds at O–H and loses NMe₂ as HNMe₂", "what_changes": "the central atom M", "here": "B"}, {"series": "on hydroxylated α-Al₂O₃(0001), with 15.3 bridging OH per nm²: BL₃ binds at O–H and loses L as HL", "what_changes": "the ligand L", "here": "NMe₂"}], "method": {"slab": "The slab was cut from the bulk crystal, with 4 Al–O₃–Al layers, of which the lowest is held. Each outer Al was replaced by three H. Its back is bare and relaxed. The cell has r²SCAN+rVV10's own lattice constants. For this record DFT relaxed all but the 35 held atoms of the slab's 154 (Al₄₉H₂₁O₈₄), in a periodic cell of 12.58 by 12.58 Å at 120° (1.37 nm²) that is 25 Å high. Any DFT that went into making the slab beforehand, as for its lattice constants, was done in our DFT code, another plane-wave PAW code.", "dft": "Plane-wave PAW DFT in VASP 6.6.1, with a cutoff of 500 eV, the Γ point alone, Gaussian smearing of 0.01 eV and a dipole correction. Each gas is one molecule in a box, at the same cutoff. The PAW datasets are VASP's Al, B_GW, C_GW_new, H_GW, N_GW_new and O_GW_new, whose projectors are applied in real space on slabs. Structures were converged on r²SCAN+rVV10's own forces, to 0.03 eV/Å unless a doubt says otherwise, by our optimiser, in which a learned potential only chooses the next point. Each energy is then a single point from a fresh start, with its total moment held at a whole number. Where a closed shell on a slab had orbitals that polarise easily, or a narrow gap, a start with opposed moments was tried too, and a triplet if that won, if the gap was narrow or, in r²SCAN+rVV10, if one atom had filled and empty levels close together. A molecule with a small gap was tried at other total moments. Other methods began from r²SCAN+rVV10's moments, and on a slab kept an open shell's total. The lowest state is given, and that search can miss a lower one. The values in HSE06-D3(BJ), rev-vdW-DF2 and RPBE are such single points on r²SCAN+rVV10's structures, and not those methods' own minima or saddles. RPBE has no dispersion term, so can put a state that dispersion binds, as it does a large adsorbed molecule, far too high. Short launches in RPBE start each run, seed its spins, and print the charges of r²SCAN+rVV10's orbitals, which they then hold still. Their energies and forces, of which VASP can warn, aren't used.", "search": "Paths were searched with the potential PET-MAD (PET-MAD-S 1.6, learned from r²SCAN without spin), with D3(BJ) added. From 18 choices of reacting atoms it relaxed 224 poses with the bonds half made, tried to climb from 35 of them to saddles, and drove the bonds from 20 other starts, and found 36 paths, repeats included. The choices were of these sorts: at an OH bonded to two Al, with that group's own hydrogen; at an OH bonded to two Al, with the proton of a neighbour, an OH bonded to two Al. A second learned potential made 183 further searches for saddles and relaxed 200 poses of the adsorbed gas. 8 of the lowest paths were then tried in DFT. The record gives one that runs downhill from the gas if there is one, and otherwise the lowest, preferring those without side reactions. Each saddle has a negative curvature in DFT, and was followed down on both sides. A lower path, or another reaction altogether, may exist. Any barrier between the gas and the path's start wasn't searched for in DFT.", "zero_point_terms": "They are harmonic, from the vibrations of 16 atoms at and around the reacting bonds, with all the others held. Each is for r²SCAN+rVV10's own states, and needn't suit a method whose value is between others. None is given for a value whose free molecule isn't wholly among those atoms. DFT's are from central differences of 0.03 Å, which soften the turning of an X–H, so that a free H₂'s or HF's reads up to about 200i cm⁻¹. "}, "known_errors": ["This sort of step missed our check against measurements. Against 4 measured apparent activation energies, of silanes with silica's OH and of water with Al–CH₃, with zero-point terms added, r²SCAN+rVV10 was off by 0.27 eV on average (31% of their mean size), and too low in 2. On the same structures the error was 0.26 eV (30%) in HSE06-D3(BJ), 0.28 eV (33%) in rev-vdW-DF2, 0.48 eV (56%) in RPBE. Of 5 differences over 0.3 eV between those cases, r²SCAN+rVV10 had the right sign in 3, and was off by 0.45 eV (55%) on average. One reference was measured in supercritical CO₂, and one is our slope through two measured rates. No barrier of a metal precursor, or on a nitride, was checked. As a rough test of energies, one molecule's ligand exchanges in r²SCAN+rVV10 released this share of a whole cycle's measured heat, which includes the film's condensation: 72% for Al₂O₃. These checks, and any counts of repeated searches, are from calculations in our DFT code, another code. On our DFT code's structures for 81 cases, VASP's barriers and energies differed from that code's by a mean 0.016 eV in r²SCAN+rVV10 (1.4% of their mean size), by 0.009 eV or less in HSE06-D3(BJ) and RPBE (under 1%), and by 0.031 eV in rev-vdW-DF2 (3%). In the 38 quickest of 64 cases that were repeated whole, r²SCAN+rVV10's values differed by a median 0.013 eV (1%). But three of those searches ended with another path or site, and had values up to fourfold, or 1.5 eV, apart.", "In 97 random steps of this kind, searched with one potential, a second search with twice the tries found a path more than 0.1 eV lower, or one with no barrier, in 16, where barriers averaged 0.9 eV. Three slower ones hadn't ended, and neither search can find a mechanism that wasn't among its routes.", "In our DFT code, a finer k-mesh moved barriers and reaction energies by under 0.01 eV on average (under 1%), and by 0.17 eV at most.", "Energies are electronic ones, extrapolated to no smearing, with no zero-point, thermal or entropy terms and no spin–orbit coupling. They hold for this slab and coverage, and the slab's size wasn't varied for this case."], "reacting_bonds": {"site_and_mechanism": "at an OH bonded to two Al, with that group's own hydrogen", "bonds_to_form": ["H135–N166", "B155–O114"], "bonds_to_break": ["O114–H135"], "bonds_free_to_break_or_stay": ["B155–N166"]}, "outcome": "One saddle was found on the path.", "values": [{"quantity": "barrier", "definition": "The energy of the saddle less that of the path's start.", "eV": {"r²SCAN+rVV10": 1.9, "HSE06-D3(BJ)": 2.01, "rev-vdW-DF2": 1.8, "RPBE": 2.54}, "agreement": "The slab's 3 methods with dispersion span 0.21 eV, or 11% of r²SCAN+rVV10's value.", "zero_point_term_to_add_eV": {"r²SCAN+rVV10": 0.0}}, {"quantity": "saddle's energy from the gas", "definition": "The energy of the saddle less that of the reactants apart. It's negative where the saddle lies below the gas's level.", "eV": {"r²SCAN+rVV10": 1.08, "HSE06-D3(BJ)": 1.15, "rev-vdW-DF2": 1.11, "RPBE": 3.19}, "agreement": "The slab's 3 methods with dispersion agree on the sign, and span 0.07 eV, or 6% of r²SCAN+rVV10's value. RPBE, without dispersion, has the same sign as r²SCAN+rVV10."}, {"quantity": "reverse barrier", "definition": "The energy of the saddle less that of the path's end.", "eV": {"r²SCAN+rVV10": 1.31, "HSE06-D3(BJ)": 1.4, "rev-vdW-DF2": 1.2, "RPBE": 1.57}, "agreement": "The slab's 3 methods with dispersion span 0.20 eV, or 15% of r²SCAN+rVV10's value.", "zero_point_term_to_add_eV": {"r²SCAN+rVV10": 0.05}}, {"quantity": "largest rise", "definition": "Each method's own largest rise from one state to a later one, between the reactants and the products, among the states that it calculated. In r²SCAN+rVV10 it's from the path's start to the saddle.", "eV": {"r²SCAN+rVV10": 1.9, "HSE06-D3(BJ)": 2.01, "rev-vdW-DF2": 1.8, "RPBE": 3.19}, "agreement": "The slab's 3 methods with dispersion span 0.21 eV, or 11% of r²SCAN+rVV10's value.", "zero_point_term_to_add_eV": {"r²SCAN+rVV10": 0.0}}, {"quantity": "adsorption energy", "definition": "The energy of the path's start less that of the reactants apart. It's negative where the gas binds, before it reacts. Only places near the reacting sites were searched.", "eV": {"r²SCAN+rVV10": -0.82, "HSE06-D3(BJ)": -0.86, "rev-vdW-DF2": -0.69, "RPBE": 0.65}, "agreement": "The slab's 3 methods with dispersion agree on the sign, and span 0.17 eV, or 21% of r²SCAN+rVV10's value. RPBE, without dispersion, has the opposite sign to r²SCAN+rVV10."}, {"quantity": "reaction energy", "definition": "The energy of the products apart less that of the reactants apart. It's negative where the step releases energy. The surface after was relaxed from this path's end, and may not be in its lowest form.", "eV": {"r²SCAN+rVV10": 0.31, "HSE06-D3(BJ)": 0.25, "rev-vdW-DF2": 0.39, "RPBE": 1.33}, "agreement": "The slab's 3 methods with dispersion agree on the sign, and span 0.14 eV, or 45% of r²SCAN+rVV10's value. RPBE, without dispersion, has the same sign as r²SCAN+rVV10."}, {"quantity": "reaction energy to the lowest product found", "definition": "The same equation's energy, to the lowest product of a separate search over sites and conformers, which a learned potential proposed and DFT relaxed. No path to that product was calculated. This case's series take this value. Its route or site, before it relaxed: at an OH bonded to two Al, with the proton of a neighbour, an OH bonded to two Al. In it O114 is bonded to B155, Al110 and Al100; O128 is bonded to H135, Al109 and Al100; H135 is bonded to O128; B155 is bonded to O114, N175 and N166.", "eV": {"r²SCAN+rVV10": 0.13, "HSE06-D3(BJ)": 0.06, "rev-vdW-DF2": 0.15, "RPBE": 1.01}, "agreement": "The slab's 3 methods with dispersion agree on the sign, and span 0.09 eV, or 69% of r²SCAN+rVV10's value. RPBE, without dispersion, has the same sign as r²SCAN+rVV10."}, {"quantity": "reaction energy before anything leaves", "definition": "The energy of the path's end less that of the reactants apart.", "eV": {"r²SCAN+rVV10": -0.22, "HSE06-D3(BJ)": -0.25, "rev-vdW-DF2": -0.09, "RPBE": 1.62}, "agreement": "The slab's 3 methods with dispersion agree on the sign, and span 0.16 eV, or 73% of r²SCAN+rVV10's value. RPBE, without dispersion, has the opposite sign to r²SCAN+rVV10."}, {"quantity": "desorption energy of what leaves", "definition": "The energy of the products apart less that of the path's end. It includes the surface's relaxation afterwards, and no barrier to it was searched for.", "eV": {"r²SCAN+rVV10": 0.53, "HSE06-D3(BJ)": 0.5, "rev-vdW-DF2": 0.48, "RPBE": -0.29}, "agreement": "The slab's 3 methods with dispersion agree on the sign, and span 0.05 eV, or 9% of r²SCAN+rVV10's value. RPBE, without dispersion, has the opposite sign to r²SCAN+rVV10.", "zero_point_term_to_add_eV": {"r²SCAN+rVV10": -0.03}}], "notes": ["No rate is given, since the barrier or the vibrations that were calculated don't support one.", "HSE06-D3(BJ)'s exact exchange is on VASP's coarser grid (PRECFOCK = Fast). "], "states": {"about": "All of these are r²SCAN+rVV10's, unless a key names another method. An atom's number is its place in the cell, and a bonded neighbour is any atom within about 1.3 times the sum of the covalent radii, which at a saddle can be a mere contact. Energies count from the surface before the step, with any arriving gas far away. An imaginary wavenumber is from DFT's curvature along a direction that the optimiser's model gave, so its size is roughly a lower limit. Stiff vibrations are the harmonic ones above 1300 cm⁻¹, of the atoms around the reacting bonds alone. A slab's gap and edges are those of the whole thin slab at its k-points, surface states and underside included, so they aren't the material's own. Where a molecule has no bound empty level, its LUMO is a state of its box. The dipole is the whole cell's, and is positive where its positive end is on top. Bader's charges are from VASP's smooth valence density, in basins that critic2 found, and in tests lay up to 0.23 e from those of our DFT code (about 6% of Si's, and 10% of H's). ", "in_order": [{"state": "the surface before the step", "is": "a minimum", "lengths_Å": {"O114–H135": 0.96}, "stiff_vibrations_per_cm": [3807], "bonded_neighbours_Å": {"O114": "H135 0.96, Al110 1.83, Al100 1.94", "H135": "O114 0.96"}, "bader_charges_e": {"O114": -1.45, "H135": 0.61}, "gap_eV": {"r²SCAN+rVV10": 4.97, "HSE06-D3(BJ)": 5.65}, "band_edges_from_the_vacuum_eV": {"r²SCAN+rVV10": {"highest_filled": -5.57, "lowest_empty": -0.6}, "HSE06-D3(BJ)": {"highest_filled": -6.32, "lowest_empty": -0.67}}, "dipole_e_Å": 0.85}, {"state": "the arriving gas", "is": "a molecule of BC₆H₁₈N₃", "lengths_Å": {"B155–N166": 1.44}, "bonded_neighbours_Å": {"B155": "N157 1.44, N175 1.44, N166 1.44", "N166": "B155 1.44, C167 1.44, C165 1.44"}, "bader_charges_e": {"B155": 2.23, "N166": -1.54}, "homo_lumo_gap_eV": {"r²SCAN+rVV10": 4.55, "HSE06-D3(BJ)": 4.92}}, {"state": "the path's start", "is": "a minimum", "energy_eV": -0.82, "lengths_Å": {"H135–N166": 2.4, "B155–O114": 3.72, "O114–H135": 0.97, "B155–N166": 1.44}, "bonded_neighbours_Å": {"O114": "H135 0.97, Al110 1.84, Al100 1.97", "H135": "O114 0.97", "B155": "N175 1.44, N166 1.44, N157 1.45", "N166": "B155 1.44, C167 1.45, C165 1.45"}, "bader_charges_e": {"O114": -1.48, "H135": 0.65, "B155": 2.23, "N166": -1.54, "sum over the atoms from the gas": 0.02}, "gap_eV": {"r²SCAN+rVV10": 4.0, "HSE06-D3(BJ)": 4.56}, "dipole_e_Å": 0.66}, {"state": "the saddle", "is": "a saddle", "energy_eV": 1.08, "lengths_Å": {"H135–N166": 1.05, "B155–O114": 2.1, "O114–H135": 2.29, "B155–N166": 1.63}, "angles_deg": {"O114–H135–N166": 102, "B155–N166–H135": 106, "H135–O114–B155": 59, "N166–B155–O114": 92}, "bonded_neighbours_Å": {"O114": "Al110 1.81, Al100 1.95", "H135": "N166 1.05", "B155": "N175 1.45, N157 1.48, N166 1.63", "N166": "H135 1.05, C165 1.49, C167 1.49, B155 1.63"}, "bader_charges_e": {"O114": -1.53, "H135": 0.57, "B155": 2.21, "N166": -1.39}, "gap_eV": {"r²SCAN+rVV10": 3.85, "HSE06-D3(BJ)": 4.38}, "dipole_e_Å": 0.99}, {"state": "the path's end", "is": "a minimum", "energy_eV": -0.22, "lengths_Å": {"H135–N166": 1.02, "B155–O114": 1.38, "O114–H135": 3.48, "B155–N166": 3.62}, "bonded_neighbours_Å": {"O114": "B155 1.38, Al110 1.84, Al100 2.09", "H135": "N166 1.02", "B155": "O114 1.38, N157 1.43, N175 1.53", "N166": "H135 1.02, C165 1.45, C167 1.45"}, "bader_charges_e": {"O114": -1.63, "H135": 0.45, "B155": 2.28, "N166": -1.17}, "gap_eV": {"r²SCAN+rVV10": 4.32, "HSE06-D3(BJ)": 4.91}, "dipole_e_Å": 0.68}, {"state": "the surface after the step", "is": "a minimum", "lengths_Å": {"B155–O114": 1.37}, "stiff_vibrations_per_cm": [1367], "bonded_neighbours_Å": {"O114": "B155 1.37, Al110 1.84, Al100 2.09", "B155": "O114 1.37, N157 1.43, N175 1.53"}, "bader_charges_e": {"O114": -1.63, "B155": 2.29}, "gap_eV": {"r²SCAN+rVV10": 4.36, "HSE06-D3(BJ)": 4.9}, "band_edges_from_the_vacuum_eV": {"r²SCAN+rVV10": {"highest_filled": -5.02, "lowest_empty": -0.66}, "HSE06-D3(BJ)": {"highest_filled": -5.69, "lowest_empty": -0.79}}, "dipole_e_Å": 0.79}, {"state": "the leaving gas", "is": "a molecule of C₂H₇N", "lengths_Å": {"H135–N166": 1.01}, "bonded_neighbours_Å": {"H135": "N166 1.01", "N166": "H135 1.01, C165 1.45, C167 1.45"}, "bader_charges_e": {"H135": 0.4, "N166": -1.14}, "homo_lumo_gap_eV": {"r²SCAN+rVV10": 5.13, "HSE06-D3(BJ)": 5.61}}]}, "structures": {"about": "Positions in Å of the reacting groups and the atoms that hold them, with the vacuum along +z. The slab is periodic in its plane, so two bonded atoms may be printed a cell apart. The minima and saddles are r²SCAN+rVV10's."}, "run_times": ["search for the step's paths with the learned potential PET-MAD and D3(BJ) (182 atoms): 7,948 s on 16 vCPUs (AMD EPYC).", "first guesses at the step's saddles with the learned potential PET-MAD and D3(BJ) (182 atoms): 630 s on 16 vCPUs (Intel Xeon).", "searches for saddles and their ends with a learned potential, and not DFT, 3 runs (182 atoms): 37 to 305 s each on one shared H100.", "turning groups about their bonds, with no energies: 6 s on 4 vCPUs (AMD EPYC).", "relaxations with a learned potential, and not DFT, 2 runs (172 to 182 atoms): 23 to 42 s each on one shared H100.", "checks of the proposed structures with the learned potential PET-MAD and D3(BJ), 2 runs (182 atoms): 141 to 764 s each on 8 vCPUs (AMD EPYC, Intel Xeon).", "r²SCAN+rVV10 relaxation in VASP, with the learned potential PET-MAD choosing the steps, 11 runs (154 to 182 atoms): 396 to 991 s each on 32 vCPUs (AMD EPYC, Intel Xeon).", "r²SCAN+rVV10 single point in VASP, after a rough start in RPBE, 14 runs (154 to 182 atoms): 242 to 518 s each on 32 vCPUs (AMD EPYC, Intel Xeon).", "r²SCAN+rVV10 relaxation of a molecule in VASP, with the learned potential PET-MAD choosing the steps, 3 runs (10 to 28 atoms): 116 to 4,091 s each on 8 vCPUs (AMD EPYC, Intel Xeon).", "r²SCAN+rVV10 single point of a molecule in VASP, after a rough start in RPBE, 3 runs (10 to 28 atoms): 119 to 259 s each on 8 vCPUs (AMD EPYC, Intel Xeon).", "r²SCAN+rVV10 search for saddles and their ends in VASP, with the learned potential PET-MAD choosing the steps (182 atoms): 52,630 s on 32 vCPUs (Intel Xeon).", "search for the lowest product with the learned potential PET-MAD and D3(BJ) (182 atoms): 762 s on 16 vCPUs (AMD EPYC).", "relaxations with the learned potential PET-MAD and D3(BJ) (172 atoms): 638 s on 16 vCPUs (AMD EPYC).", "rev-vdW-DF2 single point in VASP, after a rough start in RPBE, 6 runs (154 to 182 atoms): 274 to 362 s each on 16 vCPUs (AMD EPYC, Intel Xeon).", "RPBE single point in VASP, after a rough start in RPBE, 6 runs (154 to 182 atoms): 199 to 325 s each on 16 vCPUs (AMD EPYC).", "HSE06-D3(BJ) single point in VASP, after a rough start in RPBE, 6 runs (154 to 182 atoms): 688 to 908 s each on 32 vCPUs (AMD EPYC).", "rev-vdW-DF2 single point of a molecule in VASP, after a rough start in RPBE, 2 runs (10 to 28 atoms): 44 to 4,101 s each on 8 vCPUs (AMD EPYC, Intel Xeon).", "RPBE single point of a molecule in VASP, after a rough start in RPBE, 2 runs (10 to 28 atoms): 24 to 2,038 s each on 8 vCPUs (AMD EPYC, Intel Xeon).", "HSE06-D3(BJ) single point of a molecule in VASP, after a rough start in RPBE, 2 runs (10 to 28 atoms): 53 to 84 s each on 8 vCPUs (AMD EPYC).", "r²SCAN+rVV10 force constants by finite differences in VASP, 5 runs (154 to 182 atoms): 2,250 to 11,098 s each on 32 vCPUs (AMD EPYC, Intel Xeon).", "r²SCAN+rVV10 force constants by finite differences in VASP, 2 runs (10 to 28 atoms): 2,309 to 6,600 s each on 8 vCPUs (AMD EPYC, Intel Xeon)."]}